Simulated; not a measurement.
{"formula": "Sn2Te3", "space_group": "Pnma", "property": "effective masses", "method": {"name": "r²SCAN+rVV10 without spin–orbit coupling or phonons, as the bare bands' conductivity masses, averaged over each edge's carriers at 300 K", "program": "The DFT code and BoltzTraP2 26.3.1", "known_error": "In our tests against HSE06 with spin–orbit coupling, r²SCAN's mean masses were 8% off for the electrons of 12 semiconductors and 13% off for the holes of nine, which were mostly too light."}, "notes": ["A carrier's mass is the harmonic mean over directions.", "The distance to the next band is the least at one k-point, among the states within 0.1 eV of the edge.", "Spin–orbit coupling on its heavy atoms can change the masses markedly.", "Coordinates of k are in the reciprocal axes of the conventional cell."], "caution": "Some of these results are doubtful; see the notes after them.", "structure": {"cell": {"a": 17.689, "b": 8.195, "c": 4.666}, "sites": [["Sn", "8d", 0.1102, 0.0194, 0.2353], ["Te", "4c", 0.0393, 0.25, 0.8097], ["Te", "4c", 0.2296, 0.25, 1.0042], ["Te", "4c", 0.3697, 0.25, 0.297]], "relaxed_in": "r²SCAN+rVV10", "starting_structure": "a calculated one from the Open Quantum Materials Database"}, "values": {"electron_mass_mₑ": 0.61, "electron_masses_by_direction_mₑ": {"along a": 0.35, "along c": 0.81, "along b": 1.3}, "electron_density_of_states_mass_mₑ": 1.8, "effective_density_of_conduction_states_at_300_K_per_cm3": 5.9e+19, "conduction_bottom_at": "Γ", "distance_to_the_next_conduction_band_eV": 0.0, "hole_mass_mₑ": 0.27, "hole_masses_by_direction_mₑ": {"along b": 0.18, "along c": 0.25, "along a": 0.58}, "hole_density_of_states_mass_mₑ": 0.69, "effective_density_of_valence_states_at_300_K_per_cm3": 1.4e+19, "valence_top_at": "near k = (0.26, 0, 0.48)", "distance_to_the_next_valence_band_eV": 0.0}, "ground_state": {"method": "r²SCAN+rVV10", "program": "dft", "energy_above_hull_meV_per_atom": 103, "magnetic_order": "none"}, "notes_on_the_results": {"notes": ["HSE06 puts the conduction bottom at zone-boundary point k = (0.5, 0, 0), so the electrons' masses may differ from these.", "With spin–orbit coupling the conduction bottom is at a point near k = (0.25, 0, 0), so the electrons' masses may differ from these.", "The remaining notes are on the crystal's structure and ground state.", "Another structure of this formula, one from Alexandria in space group R-3m, lies 102 meV per atom below the crystal.", "The ground state's band edges weren't searched for again with spin–orbit coupling, so its gap with that may be too wide.", "In r²SCAN+rVV10, a gap as narrow as this crystal's is often half the real one, or less."]}, "run_times": {"this_property": ["r²SCAN+rVV10 single point with band energies, 7 runs (20 atoms, 36 k-points): from 10 s (bands at 24 k-points) to 69 s (bands at 320 k-points) on 16 vCPUs, summing to 4.0 min.", "BoltzTraP2, band interpolation and Boltzmann transport (20 atoms, 10 bands, 627 irreducible k-points): 10 s on 4 vCPUs (Intel Xeon).", "Together these used 65 vCPU-minutes."]}}